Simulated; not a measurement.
{"formula": "Y5Si2As2", "space_group": "Cmce", "property": "relaxed structure and formation energy", "method": {"name": "r²SCAN", "program": "dft", "known_error": "On compounds other than oxides and halides in our tests, it missed measured formation enthalpies by 0.06 eV per atom and volumes by 1.6% on average. Its competing phases and elements may have used any of our builds. Put on one zero, their energies agreed within 0.13 meV per atom in nine of ten, but about one magnetic run in fifty ended in another state."}, "notes": ["A learned potential took the relaxation's first steps, and DFT finished it. No distortion of lower symmetry was looked for, except any that an order of spins or orbitals brings, so the crystal may be unstable against one.", "The hull is built from a list of measured and predicted phases of these elements, in the same method. Most of those were relaxed by a learned potential and then loosely by DFT, which in a few left the potential's cell as it was.", "In our tests the cohesive energies of 22 transition metals missed by 0.4 eV per atom on average, and a compound carries its elements' errors in proportion.", "The states at the Fermi level are averaged over about 0.1 eV.", "A label such as Y1 counts that element's sites, in the structure's order.", "Our list of phases has no other structure of this formula, so none was compared."], "values": {"formation_energy_eV_per_atom": -1.222, "energy_above_hull_meV_per_atom": 34, "cohesive_energy_eV_per_atom": 5.19, "band_gap_eV": 0.0, "states_at_fermi_level_per_eV_per_atom": 0.71, "unenhanced_sommerfeld_coefficient_mJ_per_K2_per_mol_of_atoms": 1.66, "density_g_per_cm3": 5.09, "volume_Å3_per_atom": 23.58, "magnetic_order": "none", "dimensions_of_bonding": 3, "is_polar": false, "nearest_neighbours_Å": {"Si–Si": 2.67, "Y–As": 2.93}, "neighbours": {"Y1": "2 As at 2.93 Å, 4 Si (2 at 3.02 and 2 at 3.03 Å) and 8 Y (4 at 3.44 and 4 at 3.47 Å)", "Y2": "3 As (1 at 2.98, 1 at 2.99 and 1 at 3.03 Å), 3 Si at 2.99 Å and 4 Y at 3.44 to 3.63 Å", "Si": "1 Si at 2.67 Å and 8 Y (6 at 2.99, 1 at 3.02 and 1 at 3.03 Å)", "As": "7 Y at 2.93 to 3.03 Å"}, "lowest_mixture_of_other_formulas": [{"formula": "YAs", "space_group": "Fm-3m", "share_of_atoms": 0.444, "formation_energy_eV_per_atom": -1.816, "structure_is_from": "the Materials Project"}, {"formula": "Y5Si3", "space_group": "P6_3/mcm", "share_of_atoms": 0.444, "formation_energy_eV_per_atom": -0.784, "structure_is_from": "the Materials Project"}, {"formula": "YSi", "space_group": "Cmcm", "share_of_atoms": 0.111, "formation_energy_eV_per_atom": -0.9, "structure_is_from": "the Materials Project"}], "energy_above_that_mixture_meV_per_atom": 34}, "structure": {"cell": {"a": 14.546, "b": 7.614, "c": 7.663}, "sites": [["Y", "4a", 0, 0, 0], ["Y", "16g", 0.1351, 0.1698, 0.3337], ["Si", "8f", 0, 0.1234, 0.6234], ["As", "8d", 0.2017, 0, 0]], "relaxed_in": "r²SCAN", "before_relaxation": {"source": "a calculated one from the Alexandria database", "space_group": "Cmce", "cell": {"a": 14.596, "b": 7.613, "c": 7.661}, "sites": [["Y", "4a", 0, 0, 0], ["Y", "16g", 0.1354, 0.1708, 0.3329], ["Si", "8f", 0, 0.1223, 0.6224], ["As", "8d", 0.2021, 0, 0]]}}, "notes_on_the_results": {"notes": ["Through its 2 As, Y1 shares corners with 12 Y (Y–As–Y 71 to 143°). Through its 3 As, Y2 shares edges with 2 Y, and corners with 14 Y (Y–As–Y 71 to 143°). That count leaves out Si.", "The formation energy is relative to hcp Y (ferromagnetic in r²SCAN, unlike the real metal; the moments lower that metal by about 40 meV per Y atom), diamond Si and black As (not its usual form).", "The relaxed crystal is itself among the listed phases, one from Alexandria.", "No lower state came from starting with parallel or opposed spins."]}, "run_times": {"relaxation_and_ground_state": ["The learned potential PET-MAD, first guess at the structure, which DFT may not use (18 atoms): 10 s on 4 vCPUs (AMD EPYC).", "r²SCAN single point, 10 runs (18 atoms): from 21 s to 88 s (both of those: 90 k-points, spin-polarised, light settings) on 4 vCPUs, summing to 7.6 min.", "r²SCAN single point, 2 runs (spin-polarised, light settings): 19 s (18 atoms, 90 k-points) and 25 s (36 atoms, 48 k-points) on 16 vCPUs.", "r²SCAN single point (18 atoms, 90 k-points, spin-polarised, light settings): 3 s on one H100 GPU.", "r²SCAN relaxation (18 atoms, 90 k-points, 5 steps): 27 s on 4 vCPUs (Intel Xeon 6975P-C).", "r²SCAN single point with band energies (18 atoms, 5×5×5 k-mesh, bands at 122 k-points): 3 s on one H100 GPU.", "Together these used 45 vCPU-minutes and 7 s of an H100."]}}